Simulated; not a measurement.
{"formula": "Tl3AgMn2Cl9", "space_group": "P-3m1", "property": "orbital make-up of the electronic states", "method": {"name": "r²SCAN+U+rVV10 (U = 1.7 eV on Mn), with Löwdin's projections of the states", "program": "our DFT code", "known_error": "In our tests on eleven compounds of Cr to Ni, VASP's U, which acts on other orbitals than our DFT code's, gave the d states 1 to 9 points more of the valence edge, in one made the lowest empty state another band's, and moved the d states' centre up by up to 0.4 eV and the anion's p down by up to 0.6 in the five where those were compared, while another choice of orbitals often changes a share by 10 to 60% of itself."}, "notes": ["Our DFT code projects the states on free atoms' orbitals, made orthogonal by Löwdin's method, and our own script averages over energy, so counts and shares are approximate.", "A shell's centre is the mean energy of the middle 80% of its filled states, over all its element's atoms, and its marks are the means around their 10% and 90% points. Its count includes its share of the bonds, so a formally empty shell has one too.", "Energies are from the Fermi level, and states are counted down to −12 eV, or −17 for Tl 6s, Tl 6p and Cl 3p. A shell may have gaps between its marks, so its centre is a mean and needn't be a level. Weight in a distant band can pull a mark far out, and the centre too.", "The U lowers the filled states of the shell that it acts on and raises the empty ones, so these figures depend on its size.", "Densities of states are of both spins, and are converged to about 5%, except beside narrow peaks and in dips. Those at the Fermi level are averaged over about 0.1 eV, so beside a steep edge they take in its tail.", "The rest of the states lies in shells that aren't named, such as most elements' outer s, or in no orbital, as between the atoms. Most metals' empty p shells aren't projected on, so their neighbours' counts and shares take in part of that weight.", "These states are calculated without spin–orbit coupling, which would split Tl 6p.", "The remaining notes are on the crystal's structure and ground state.", "r²SCAN+U+rVV10 can choose the wrong magnetic order, or give one to a crystal that really has none."], "caution": "The crystal's structure or ground state is in some doubt; see the notes after the results.", "values": {"filled_shells": {"Tl 6s": {"electrons_per_atom": 2.0, "centre_eV": -3.94, "lower_mark_eV": -5.3, "upper_mark_eV": -1.6}, "Tl 6p": {"electrons_per_atom": 0.7, "centre_eV": null, "lower_mark_eV": null, "upper_mark_eV": -2.0}, "Ag 4d": {"electrons_per_atom": 9.7, "centre_eV": -3.04, "lower_mark_eV": -4.9, "upper_mark_eV": -1.2}, "Mn 3d": {"electrons_per_atom": 5.1, "centre_eV": -3.76, "lower_mark_eV": -5.2, "upper_mark_eV": -1.6}, "Cl 3p": {"electrons_per_atom": 5.5, "centre_eV": -2.86, "lower_mark_eV": -5.0, "upper_mark_eV": -1.5}}, "states_at_the_fermi_level_per_eV_per_atom": 0.13, "mean_states_per_eV_per_atom_in_ranges_from_the_fermi_level": {"−1.5 to 0 eV": 0.31, "−0.3 to 0 eV": 0.11, "0 to 0.3 eV": 0.12, "0 to 1.5 eV": 0.045}, "shares_at_the_fermi_level_percent": {"Cl 3p": 57, "Ag 4d": 22, "Mn 3d": 18, "the rest": 3}, "states_at_the_fermi_level_per_eV_per_atom_of_its_element": {"Tl 6s": 0.0, "Tl 6p": 0.001, "Ag 4d": 0.42, "Mn 3d": 0.18, "Cl 3p": 0.12}}, "structure": {"cell": {"a": 7.056, "c": 8.664}, "sites": [["Tl", "1a", 0, 0, 0], ["Tl", "2d", "1/3", "2/3", 0.346], ["Ag", "1b", 0, 0, 0.5], ["Mn", "2d", "1/3", "2/3", 0.8349], ["Cl", "3e", 0.5, 0, 0], ["Cl", "6i", 0.171, 0.829, 0.674]], "relaxed_in": "r²SCAN+U+rVV10 (U = 1.7 eV on Mn)", "starting_structure": "a calculated one from the Alexandria database"}, "ground_state": {"method": "r²SCAN+U+rVV10", "program": "our DFT code", "energy_above_hull_meV_per_atom": 17, "magnetic_order": "ferromagnetic"}, "notes_on_the_results": {"notes": ["Part of Tl 6p lies far down, among the s bands, which pull its lower mark down to −15.4 eV, and can pull its centre too, which comes out at −5.58 eV, so neither is given as a value.", "Within 1.5 eV of the Fermi level the density of states, per eV and atom and averaged over about 0.1 eV, is highest (1.60) at the lower end of that range. Within 1.5 eV of the Fermi level it is lowest (0.000) at the upper end of that range.", "The remaining notes are on the crystal's structure and ground state.", "The electrons with a U may settle in several states, and this is the lowest that a search found in this cell.", "The ground state's Fermi level lies about 0.6 eV below a gap of about 2.7 eV, with 1 hole between them for every 15 atoms.", "The crystal comes out as a metal with its U, which suits insulators: a U favours moments, and an order of charges or orbitals that would open a gap can be missed."]}, "run_times": {"this_property": ["Our DFT code, r²SCAN+U+rVV10 single point with density of states (15 atoms, 144 k-points, 968-point k-mesh for the density of states, spin-polarised): 1.7 min on 16 vCPUs (Intel Xeon)."]}}